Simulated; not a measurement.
{"material": "P4/mbm Mo₃B₂(100) on P6/mmm YSi₂(10-10)", "family": "joints between two conductors", "design": {"substrate": "YSi2 P6/mmm", "film": "Mo3B2", "fit": 1}, "method": "One abrupt interface between two stoichiometric slabs in vacuum, at 0 K, with the film strained to the substrate. Each crystal was relaxed beforehand in r²SCAN+rVV10 in VASP. The learned potential PET-MAD ranked its faces and endings, and with D3 chose the arrangement, and but for a ferromagnet set the film's thinning and inner displacements and each slab's far face, which DFT holds as they are. r²SCAN+rVV10 in our DFT code (PAW, 480 eV, dipole correction) relaxed up to 6 Å on each side of the interface, and the same atoms of each slab alone, for up to three pairs of endings. The values are those of the pair with the highest work of separation less what its two cuts cost in the potential.", "check_against_measurements": {"summary": "The works were compared with published values for 30 pairs. The 6 pairs of solid elements, whose values rest on estimated surface energies, were 0.27 J/m² off (root mean square), but the 24 of a metal on a carbide, nitride or boride, mostly measured as liquid drops and then raised by 28% (the median by which the solid metals' calculated surface energies exceed their liquids' measured surface tensions), were 1.3 J/m² too high on average, and their differences hardly beat predicting none (1.15 against 1.26 J/m²). The work functions of 41 faces, nearly all of elements, were 0.31 eV off, and 0.11 eV too low on average. Works between other compounds, and the distance, are unchecked. About a fifth of the library was added after this comparison: most of its magnets, ordered alloys and semimetals, every crystal of over 24 atoms, and those with Pr, Nd or a noble gas.", "properties": {"work of separation": {"bar": "missed, with an error in a change of 1.18 J/m², against a bar of 0.45 and 1.44 for predicting no change", "least_change_taken_as_resolved": "1.45 J/m²"}, "contact potential": {"bar": "missed, with an error in a change of 0.41 eV, against a bar of 0.30 and 0.82 for predicting no change", "least_change_taken_as_resolved": "0.45 eV"}}}, "known_limit": "Where a line on other endings gives only their values, their warnings weren't printed. Such an ending may have a field, charge in its bands, next to no gap or rearranged atoms, as about half of those in a test of junctions did.", "warnings": ["Nothing tests whether the two crystals would react, or whether this interface could be grown. Other faces, endings or oxygen contents can give very different values."], "substrate": {"formula": "YSi2", "space_group": "P6/mmm", "lattice_lengths_A": [4.067, 4.067, 3.975], "face": "(10-10)", "cells_in_the_ending": 1, "outer_planes_before_relaxing": "Si, Y at 1.2 Å, Si at 2.3 Å", "bare_work_function_eV": 4.57}, "film": {"formula": "Mo3B2", "space_group": "P4/mbm", "lattice_lengths_A": [6.01, 6.01, 3.142], "face": "(100)", "cells_in_the_ending": 1, "outer_planes_before_relaxing": "Mo, B at 0.4 Å, Mo at 1.0 Å, B at 1.7 Å", "bare_work_function_eV": 4.51}, "fit": "4 cells of Mo₃B₂(100) on 5 of YSi₂(10-10), with [012] along [1-21-6], in 80.8 Å² and 140 atoms; the film is strained by +5.0% and +1.9% in the plane and −1.9% along its normal", "values": {"work_of_separation_J_per_m2": 3.8, "shortest_distance_across_A": 2.08, "contact_potential_eV": -0.06}, "standard_errors": {"work_of_separation_J_per_m2": 0.12, "contact_potential_eV": 0.32, "shortest_distance_across_A": 0.03}, "definitions": {"work_of_separation_J_per_m2": "The energy to part the interface into two relaxed slabs, with the film still strained.", "shortest_distance_across_A": "The shortest distance between an atom of the substrate and one of the film.", "contact_potential_eV": "The film's work function less the substrate's, on the bare faces that join.", "standard_errors": "Rough allowances for tied endings, a field in a slab or charge in r²SCAN's bands. They aren't statistical, and leave out the method's own error."}, "search": ["the learned potential PET-MAD, with D3's dispersion, relaxed 30 placings of 3 pairs of endings, and has a work of separation of 3.96 J/m² for this one", "YSi₂ ends, before relaxing and in one cell of its face, in Si, Y at 1.2 Å, Si at 2.3 Å", "Mo₃B₂ ends, before relaxing and in one cell of its face, in Mo, B at 0.4 Å, Mo at 1.0 Å, B at 1.7 Å"], "other_endings": ["in the same DFT with Mo₃B₂ ending in Mo, B at 0.7 Å, Mo at 1.0 Å, Mo at 2.0 Å, which ranks 0.03 J/m² behind: contact potential −0.69 eV and work of separation 4.04 J/m²", "in the same DFT with Mo₃B₂ ending in B, Mo at 0.4 Å, Mo at 1.3 Å, B at 1.7 Å, which ranks 0.45 J/m² behind: contact potential +0.01 eV and work of separation 3.61 J/m²", "another pair of endings ties with the first, in this ranking or in the potential's alone, so its values could have come first"], "bonding": "shortest distance across 2.08 Å (B–Si, the film's atom first); contacts within 1.17 times their covalent radii and 0.7 Å of both atoms' shortest: B–Si 6.2 per nm² at 2.08–2.26 Å, Mo–Si 19.8 per nm² at 2.38–2.79 Å, B–Y 1.2 per nm² at 2.84 Å, Mo–Y 3.7 per nm² at 3.09–3.20 Å", "structure": {"cell_A": [[-7.951, 4.067, 0.0], [-3.975, -8.133, 0.0], [0.0, 0.0, 38.4]], "symbols": "Si Y Si Si Y Si Si Y Si Si Y Si Si Y Si Si Y Si Si Y Si Si Y Si Si Y Si Si Y Si Si Y Si Si Y Si Si Y Si Si Y Si Si Y Si Si Y Si Si Y Si Si Y Si Si Y Si Si Y Si Mo B Mo B Mo Mo B Mo B Mo Mo B Mo B Mo Mo B Mo B Mo Mo B Mo B Mo Mo B Mo B Mo Mo B Mo B Mo Mo B Mo B Mo Mo B Mo B Mo Mo B Mo B Mo Mo B Mo B Mo Mo B Mo B Mo Mo B Mo B Mo Mo B Mo B Mo Mo B Mo B Mo Mo B Mo B Mo", "substrate_atoms": 60, "positions_from_the_learned_potential_A": [[-5.96, -0.0, 6.9], [-7.95, -2.03, 7.98], [-5.96, -4.07, 9.17], [-5.96, -2.04, 10.37], [-7.95, -4.07, 11.58], [-5.96, -2.03, 12.69], [-5.96, -0.0, 13.86], [-7.93, -2.04, 14.92], [-6.0, -4.15, 16.22], [-6.12, -2.08, 17.39], [-7.95, -4.25, 18.6], [-5.93, -2.29, 19.72], [-9.94, -4.07, 6.9], [-7.95, 2.03, 7.98], [-5.96, -0.0, 9.17], [-5.96, 2.03, 10.37], [-7.95, -0.0, 11.58], [-5.96, 2.03, 12.69], [-9.94, -4.07, 13.86], [-7.96, 2.08, 14.95], [-6.12, -0.06, 16.21], [-6.06, 2.03, 17.22], [-8.04, 0.0, 19.35], [-6.28, 2.22, 19.48], [-1.99, -0.0, 6.9], [-3.97, -2.03, 7.98], [-9.94, -0.0, 9.17], [-1.99, -2.04, 10.37], [-3.98, -4.07, 11.58], [-1.99, -2.03, 12.69], [-1.99, -0.0, 13.86], [-3.99, -2.03, 15.06], [-9.82, 0.22, 16.24], [-1.91, -1.97, 17.78], [-3.97, -4.05, 18.38], [-1.55, -1.14, 20.34], [-5.96, -4.07, 6.9], [-7.95, -6.1, 7.98], [-1.99, -0.0, 9.17], [-5.96, -6.1, 10.37], [-3.98, -0.0, 11.58], [-5.96, -6.1, 12.69], [-5.96, -4.07, 13.86], [-3.96, 1.99, 15.03], [-2.01, -0.06, 16.25], [-5.99, -6.15, 17.57], [-4.08, -0.05, 18.42], [-6.4, -6.17, 20.31], [-9.94, -0.0, 6.9], [-3.97, -6.1, 7.98], [-9.94, -4.07, 9.17], [-9.94, -2.04, 10.37], [-0.0, -0.0, 11.58], [-9.94, -2.03, 12.69], [-9.94, -0.0, 13.86], [-3.99, -6.1, 14.98], [-9.87, -4.03, 16.16], [-9.8, -1.92, 17.16], [-3.91, -7.97, 18.34], [-9.85, -2.15, 19.41], [-7.92, 0.13, 31.5], [-4.99, -3.96, 31.22], [-2.49, -3.1, 30.76], [-8.16, 1.74, 29.95], [-3.87, -5.27, 29.7], [-8.95, -0.22, 28.82], [-3.14, -3.32, 28.45], [-7.44, 1.98, 27.75], [-1.83, -2.88, 27.11], [-3.02, -4.97, 26.76], [-7.98, 0.11, 25.86], [-4.8, -3.9, 25.47], [-2.48, -3.12, 24.85], [-8.09, 1.76, 24.14], [-3.99, -5.3, 23.81], [-8.84, -0.2, 22.93], [-3.16, -3.31, 22.63], [-7.54, 1.99, 21.75], [-1.86, -2.94, 21.33], [-2.98, -4.96, 21.12], [-0.96, -0.88, 31.5], [-5.98, -0.91, 31.22], [-3.48, -0.05, 30.76], [-5.18, -7.41, 29.95], [-4.86, -2.22, 29.7], [-1.99, -1.24, 28.82], [-4.13, -0.27, 28.45], [-4.46, -7.17, 27.75], [-2.82, 0.17, 27.11], [-4.01, -1.92, 26.76], [-1.01, -0.91, 25.88], [-5.79, -0.85, 25.48], [-3.48, -0.06, 24.87], [-5.1, -7.39, 24.14], [-4.97, -2.26, 23.79], [-1.92, -1.21, 23.05], [-4.17, -0.32, 22.62], [-4.57, -7.22, 21.75], [-2.87, 0.15, 21.35], [-3.87, -1.89, 21.05], [-6.92, -2.92, 31.5], [-4.0, -7.01, 31.22], [-9.44, -2.08, 30.76], [-7.16, -1.31, 29.95], [-10.83, -4.25, 29.7], [-7.95, -3.27, 28.82], [-10.1, -2.31, 28.45], [-6.45, -1.07, 27.75], [-8.79, -1.86, 27.11], [-9.97, -3.96, 26.76], [-6.98, -2.94, 25.86], [-3.8, -6.94, 25.47], [-9.44, -2.08, 24.85], [-7.11, -1.29, 24.16], [-10.92, -4.3, 23.79], [-7.88, -3.23, 22.95], [-10.12, -2.31, 22.64], [-6.49, -1.09, 21.83], [-8.82, -1.87, 21.32], [-9.87, -3.96, 21.06], [-5.93, -5.97, 31.5], [-6.98, 2.14, 31.22], [-8.45, -5.13, 30.76], [-6.17, -4.36, 29.95], [-5.86, 0.83, 29.7], [-6.96, -6.32, 28.82], [-9.1, -5.36, 28.45], [-5.45, -4.12, 27.75], [-7.79, -4.91, 27.11], [-5.0, 1.13, 26.76], [-5.98, -5.99, 25.88], [-6.79, 2.21, 25.48], [-8.45, -5.13, 24.86], [-6.11, -4.33, 24.11], [-5.95, 0.8, 23.8], [-6.88, -6.31, 23.04], [-9.09, -5.37, 22.65], [-5.55, -4.15, 21.65], [-7.8, -4.9, 21.37], [-4.85, 1.2, 21.09]], "relaxed_positions_A": [[-5.96, -0.0, 6.9], [-7.95, -2.03, 7.98], [-5.96, -4.07, 9.17], [-5.96, -2.04, 10.37], [-7.95, -4.07, 11.58], [-5.96, -2.03, 12.69], [-5.96, 0.0, 13.86], [-7.93, -2.06, 14.93], [-6.0, -4.17, 16.2], [-6.12, -2.11, 17.39], [-7.96, -4.24, 18.53], [-5.91, -2.31, 19.74], [-9.94, -4.07, 6.9], [-7.95, 2.03, 7.98], [-5.96, -0.0, 9.17], [-5.96, 2.03, 10.37], [-7.95, -0.0, 11.58], [-5.96, 2.03, 12.69], [-9.94, -4.07, 13.86], [-7.96, 2.05, 14.96], [-6.13, -0.1, 16.21], [-6.05, 1.99, 17.21], [-8.08, -0.01, 19.31], [-6.25, 2.19, 19.49], [-1.99, -0.0, 6.9], [-3.97, -2.03, 7.98], [-9.94, -0.0, 9.17], [-1.99, -2.04, 10.37], [-3.98, -4.07, 11.58], [-1.99, -2.03, 12.69], [-1.99, 0.0, 13.86], [-4.0, -2.05, 15.03], [-9.83, 0.21, 16.24], [-1.95, -2.0, 17.82], [-3.98, -4.08, 18.37], [-1.55, -1.13, 20.33], [-5.96, -4.07, 6.9], [-7.95, -6.1, 7.98], [-1.99, -0.0, 9.17], [-5.96, -6.1, 10.37], [-3.98, -0.0, 11.58], [-5.96, -6.1, 12.69], [-5.96, -4.07, 13.86], [-3.97, 1.98, 14.99], [-2.03, -0.1, 16.23], [-5.97, -6.17, 17.51], [-4.11, -0.06, 18.39], [-6.42, -6.16, 20.32], [-9.94, -0.0, 6.9], [-3.97, -6.1, 7.98], [-9.94, -4.07, 9.17], [-9.94, -2.04, 10.37], [-0.0, -0.0, 11.58], [-9.94, -2.03, 12.69], [-9.94, 0.0, 13.86], [-3.99, -6.11, 14.97], [-9.88, -4.05, 16.16], [-9.8, -1.93, 17.16], [-3.92, -8.04, 18.3], [-9.9, -2.16, 19.4], [-7.91, 0.14, 31.52], [-4.98, -3.95, 31.24], [-2.48, -3.09, 30.78], [-8.15, 1.75, 29.97], [-3.86, -5.26, 29.72], [-8.94, -0.21, 28.83], [-3.13, -3.31, 28.47], [-7.43, 1.99, 27.77], [-1.82, -2.87, 27.12], [-3.01, -4.96, 26.78], [-7.98, 0.11, 25.9], [-4.78, -3.88, 25.48], [-2.48, -3.1, 24.88], [-8.08, 1.77, 24.17], [-3.97, -5.3, 23.81], [-8.82, -0.18, 22.98], [-3.13, -3.29, 22.64], [-7.53, 2.0, 21.74], [-1.83, -2.92, 21.35], [-2.94, -4.93, 21.16], [-0.95, -0.87, 31.52], [-5.98, -0.9, 31.24], [-3.47, -0.04, 30.78], [-5.17, -7.4, 29.97], [-4.86, -2.21, 29.72], [-1.98, -1.23, 28.83], [-4.13, -0.26, 28.47], [-4.45, -7.16, 27.77], [-2.82, 0.18, 27.12], [-4.0, -1.91, 26.78], [-1.0, -0.89, 25.92], [-5.77, -0.83, 25.49], [-3.47, -0.05, 24.89], [-5.09, -7.38, 24.17], [-4.95, -2.25, 23.79], [-1.89, -1.21, 23.07], [-4.15, -0.31, 22.64], [-4.59, -7.23, 21.74], [-2.85, 0.16, 21.4], [-3.84, -1.87, 21.08], [-6.92, -2.91, 31.52], [-3.99, -7.0, 31.24], [-9.44, -2.07, 30.78], [-7.16, -1.3, 29.97], [-10.82, -4.24, 29.72], [-7.95, -3.26, 28.83], [-10.09, -2.3, 28.47], [-6.44, -1.06, 27.77], [-8.78, -1.85, 27.12], [-9.97, -3.95, 26.78], [-6.98, -2.94, 25.89], [-3.78, -6.93, 25.48], [-9.43, -2.07, 24.86], [-7.09, -1.27, 24.18], [-10.9, -4.28, 23.8], [-7.84, -3.2, 22.97], [-10.09, -2.3, 22.63], [-6.53, -1.1, 21.81], [-8.79, -1.85, 21.35], [-9.85, -3.96, 21.08], [-5.92, -5.96, 31.52], [-6.97, 2.15, 31.24], [-8.44, -5.12, 30.78], [-6.16, -4.35, 29.97], [-5.85, 0.84, 29.72], [-6.95, -6.31, 28.83], [-9.1, -5.35, 28.47], [-5.44, -4.11, 27.77], [-7.78, -4.9, 27.12], [-5.0, 1.14, 26.78], [-5.98, -5.98, 25.91], [-6.76, 2.22, 25.49], [-8.44, -5.11, 24.88], [-6.1, -4.32, 24.16], [-5.94, 0.8, 23.81], [-6.86, -6.28, 23.06], [-9.06, -5.36, 22.66], [-5.56, -4.14, 21.63], [-7.79, -4.88, 21.38], [-4.82, 1.21, 21.12]], "largest_force_eV_per_A": 0.028}, "run_times": ["structure search with the learned potential PET-MAD and D3 (140 atoms): 302 s on 16 vCPUs (AMD EPYC).", "r²SCAN+rVV10 relaxation of a slab in our DFT code, 7 runs (60 to 140 atoms): 30 to 270 s each on 16 vCPUs (AMD EPYC, Intel Xeon).", "r²SCAN+rVV10 single point of a slab in our DFT code, 7 runs (60 to 140 atoms): 26 to 802 s each on 16 vCPUs (AMD EPYC, Intel Xeon)."]}